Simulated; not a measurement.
{"formula": "C26H40FeN2O2", "space_group": "P-1", "property": "spin–orbit splittings at the band edges", "method": {"name": "r²SCAN with spin–orbit coupling", "program": "dft", "known_error": "In our tests on 11 semiconductors with no atom heavier than tellurium, r²SCAN's split-off energies were typically 5% under the measured ones (in Carrier and Wei, arXiv:cond-mat/0403409), while its gaps are usually too narrow, and its spin splittings have had only one test against measurement (Sakano et al., arXiv:1205.3005)."}, "notes": ["The bands, and so the gap, were made self-consistent with spin–orbit coupling, with no atom moved.", "The crystal has an inversion, which with time reversal keeps every level twofold, so no band's spins are split.", "Coordinates of k are in the reciprocal axes of the conventional cell.", "The remaining notes are on the crystal's structure and ground state.", "In a crystal of molecules, the gap in r²SCAN+rVV10 was typically 35 to 45% narrower than by G₀W₀ in our tests."], "values": {"r²SCAN_gap_without_the_coupling_eV": 3.17, "r²SCAN_gap_with_the_coupling_eV": 3.14, "valence_top_at": "Γ", "conduction_bottom_at": "zone-boundary point k = (0, 0.5, −0.5)", "valence_spin_splitting_meV": 0, "valence_spin_splitting_coefficient_α_eV_Å": 0, "conduction_spin_splitting_meV": 0, "conduction_spin_splitting_coefficient_α_eV_Å": 0}, "structure": {"cell": {"a": 5.89, "b": 7.845, "c": 12.188, "alpha": 100.1, "beta": 93.34, "gamma": 94.69}, "sites": [["N", "2i", 0.3978, 0.1942, 0.5697], ["H", "2i", 0.0529, 0.597, 0.7202], ["H", "2i", 0.0729, 0.5705, 0.8617], ["H", "2i", 0.0477, 0.2196, 0.5331], ["H", "2i", 0.1126, 0.575, 0.2381], ["H", "2i", 0.1088, 0.0461, 0.6032], ["H", "2i", 0.1428, 0.2634, 0.6761], ["H", "2i", 0.2302, 0.213, 0.8722], ["H", "2i", 0.2114, 0.8677, 0.8054], ["H", "2i", 0.1745, 0.178, 0.3693], ["H", "2i", 0.184, 0.709, 0.0593], ["H", "2i", 0.2025, 0.3967, 0.4346], ["H", "2i", 0.2655, 0.4015, 0.0249], ["H", "2i", 0.277, 0.8574, 0.3769], ["H", "2i", 0.4557, 0.0079, 0.085], ["H", "2i", 0.4657, 0.5197, 0.1304], ["H", "2i", 0.4355, 0.753, 0.2692], ["H", "2i", 0.4874, 0.4748, 0.3139], ["H", "2i", 0.4553, 0.7405, 0.7281], ["H", "2i", 0.5071, 0.3042, 0.0691], ["H", "2i", 0.5081, 0.9751, 0.3258], ["Fe", "1a", 0, 0, 0], ["C", "2i", 0.0447, 0.4393, 0.2125], ["C", "2i", 0.0818, 0.1223, 0.8716], ["C", "2i", 0.0722, 0.9389, 0.8363], ["C", "2i", 0.1366, 0.837, 0.0925], ["C", "2i", 0.1513, 0.1365, 0.1502], ["C", "2i", 0.161, 0.1804, 0.5956], ["C", "2i", 0.2411, 0.3256, 0.1873], ["C", "2i", 0.2799, -0.0038, 0.1058], ["C", "2i", 0.2984, 0.2922, 0.3943], ["C", "2i", 0.3778, 0.391, 0.0973], ["C", "2i", 0.4064, 0.3414, 0.2926], ["C", "2i", 0.4458, 0.8502, 0.3462], ["C", "2i", 0.4765, 0.253, 0.4795], ["O", "2i", 0.3172, 0.7294, 0.5341]], "relaxed_in": "r²SCAN+rVV10", "starting_structure": "a measured one from the Crystallography Open Database"}, "ground_state": {"method": "r²SCAN+rVV10", "program": "dft", "energy_above_hull_meV_per_atom": 119, "magnetic_order": "none"}, "notes_on_the_results": {"notes": ["Without the coupling, neither edge is a threefold level that lies clear of the other bands, so no split-off energy is given.", "The remaining notes are on the crystal's structure and ground state.", "Its volume ends 7% smaller than in the measured structure from which it began. The calculation leaves out thermal and zero-point expansion."]}, "run_times": {"this_property": ["r²SCAN single point, 2 runs (71 atoms): 10 s (18 k-points) and 21 s (80 k-points) on 16 vCPUs (AMD EPYC).", "r²SCAN single point with band energies, 3 runs (71 atoms, 18 k-points): from 11 s (bands at 15 k-points) to 26 s (bands at 103 k-points) on 16 vCPUs, summing to 53 s.", "r²SCAN+SOC single point with band energies (71 atoms, 18 k-points, with a search for the band edges over many further k-points): 31 s on 16 vCPUs (AMD EPYC).", "Together these used 31 vCPU-minutes."]}}